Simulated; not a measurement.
{"formula": "LiSc2TaN4", "space_group": "Fmm2", "property": "orbital make-up of the electronic states", "method": {"name": "r²SCAN, with Löwdin's projections of the states", "program": "our DFT code", "known_error": "In our tests on 61 crystals, our DFT code and VASP agreed within 0.05 eV on a centre and 1 point on a share nine times in ten, but another choice of orbitals often changes a share by 10 to 60% of itself, and typically moves a centre by 0.1 eV, or by 0.3 for an early metal's d and 0.7 for a metal's p."}, "notes": ["Our DFT code projects the states on free atoms' orbitals, made orthogonal by Löwdin's method, and our own script averages over energy, so counts and shares are approximate.", "A shell's centre is the mean energy of the middle 80% of its filled states, over all its element's atoms, and its marks are the means around their 10% and 90% points. Its count includes its share of the bonds, so a formally empty shell has one too.", "What a shell has below the lowest energy that is counted, as in the 2s bands of N, O and F, is left out, so its count can be short.", "Energies are from the valence-band top, and states are counted down to −12 eV. A shell may have gaps between its marks, so its centre is a mean and needn't be a level. Weight in a distant band can pull a mark far out, and the centre too.", "The shares of the highest filled and the lowest empty state are means over any states that are degenerate with them. Those within 0.3 eV can differ, since a flatter band nearby can outweigh that state.", "The rest of the states lies in shells that aren't named, such as most elements' outer s, or in no orbital, as between the atoms. Most metals' empty p shells aren't projected on, so their neighbours' counts and shares take in part of that weight.", "The d shell of Sc is wide enough to take in part of the neighbours' states, so its weight in the filled states can be too high.", "These states are calculated without spin–orbit coupling, which would split Ta 5d."], "structure": {"cell": {"a": 6.178, "b": 9.078, "c": 6.182}, "sites": [["Li", "4a", 0, 0, 0], ["Sc", "8b", 0.25, 0.25, 0.2491], ["Ta", "4a", 0, 0, 0.4734], ["N", "8c", 0, 0.2268, 0.5021], ["N", "8d", 0.243, 0, 0.2605]], "relaxed_in": "r²SCAN", "starting_structure": "a calculated one from the Alexandria database"}, "values": {"filled_shells": {"Sc 3d": {"electrons_per_atom": 1.4, "centre_eV": -2.99, "lower_mark_eV": -4.7, "upper_mark_eV": -1.5}, "Ta 5d": {"electrons_per_atom": 2.7, "centre_eV": -3.76, "lower_mark_eV": -4.9, "upper_mark_eV": -2.2}, "N 2p": {"electrons_per_atom": 4.3, "centre_eV": -2.81, "lower_mark_eV": -4.6, "upper_mark_eV": -1.0}}, "shares_within_0.3_eV_of_the_valence_band_top_percent": {"N 2p": 92, "Sc 3d": 6, "the rest": 2}, "shares_within_0.3_eV_of_the_conduction_band_bottom_percent": {"Sc 3d": 76, "N 2p": 11, "Ta 5d": 11, "the rest": 2}, "shares_of_the_highest_filled_state_percent": {"N 2p": 94, "Sc 3d": 5, "the rest": 1}, "shares_of_the_lowest_empty_state_percent": {"Sc 3d": 70, "N 2p": 18, "Ta 5d": 11, "the rest": 2}}, "ground_state": {"method": "r²SCAN", "program": "our DFT code", "energy_above_hull_meV_per_atom": 7, "magnetic_order": "none"}, "notes_on_the_results": {"notes": ["The remaining notes are on the crystal's structure and ground state.", "At its size, the gap in r²SCAN is typically 20 to 40% too narrow, by our tests, and can be under half the real one."]}, "run_times": {"this_property": ["Our DFT code, r²SCAN single point with density of states (8 atoms, 8×8×8 k-mesh, 14×14×14 k-mesh for the density of states): 24 s on 16 vCPUs (Intel Xeon)."]}}